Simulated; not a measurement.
{"formula": "Sr6Ag2Al", "space_group": "Fmmm", "property": "electric field gradients and quadrupole couplings", "method": {"name": "r²SCAN", "program": "dft", "known_error": "In our tests on 74 crystals, 83 quadrupole couplings of various elements lay typically 10% from the measured ones, and within 25% four times in five, though small ones can be far off."}, "notes": ["The gradients are for atoms at rest. Vzz is the tensor's principal value of largest size. A coupling is the size of eQVzz/h, for the isotope's tabulated quadrupole moment Q (Stone, IAEA, INDC(NDS)-0833, 2021). A site's number counts its element's sites in the structure's order."], "caution": "Some of these results are doubtful; see the notes after them.", "values": {"sites": {"Sr1": {"Vzz_1e21_V_per_m2": -1.6, "asymmetry": 0.87, "isotope": "87Sr", "quadrupole_coupling_size_MHz": 11.8, "highest_NQR_line_MHz": 1.84}, "Sr2": {"Vzz_1e21_V_per_m2": -1.42, "asymmetry": 0.02, "isotope": "87Sr", "quadrupole_coupling_size_MHz": 10.5, "highest_NQR_line_MHz": 1.75}, "Ag": {"Vzz_1e21_V_per_m2": 0.57, "asymmetry": 0.58}, "Al": {"Vzz_1e21_V_per_m2": -0.29, "asymmetry": 0.05, "Vzz_axis": "along c", "isotope": "27Al", "quadrupole_coupling_size_MHz": 1.02, "highest_NQR_line_MHz": 0.307}}}, "structure": {"cell": {"a": 5.613, "b": 14.534, "c": 16.893}, "sites": [["Sr", "8h", 0, 0.3667, 0], ["Sr", "16m", 0, 0.1298, 0.1681], ["Ag", "8i", 0, 0, 0.3402], ["Al", "4a", 0, 0, 0]], "relaxed_in": "r²SCAN", "starting_structure": "a calculated one from the Alexandria database"}, "ground_state": {"method": "r²SCAN", "program": "dft", "energy_above_hull_meV_per_atom": 40, "magnetic_order": "none"}, "notes_on_the_results": {"notes": ["By Löwdin's projections, Al's p orbital along the axis of Vzz holds 0.85 electrons, and the two across it 0.84 each on average. These counts move charge from anions to cations, so they compare only between sites with like neighbours, and to about 0.03 electron. In our tests an imbalance of under 0.2 electron followed the gradient poorly.", "At Sr1, Sr2 and Ag, a coarser mesh of k-points may change the gradient by up to a quarter, or by 0.04 × 10²¹ V/m² where it is small.", "Where the asymmetry is near 1, Vzz's sign and axis say little."]}, "run_times": {"this_property": ["r²SCAN single point with electric field gradients, 2 runs (9 atoms): 13 s (648 k-points) and 28 s (1,280 k-points) on 16 vCPUs (AMD EPYC).", "r²SCAN single point (9 atoms, 324 k-points): 37 s on 4 vCPUs (AMD EPYC).", "Together these used 13 vCPU-minutes."]}}